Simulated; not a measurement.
{"formula": "TlCuCr4Se8", "space_group": "F-43m", "property": "band gap", "method": {"name": "HSE06, without phonons or spin–orbit coupling", "program": "dft", "known_error": "In our tests HSE06 left no gap in two magnets that are measured to have one of about 1 eV or more."}, "notes": ["The calculation keeps the crystal's symmetry, so it could miss a gap that needs orbitals or charges to order, or atoms to pair.", "The remaining notes are on the crystal's structure and ground state.", "r²SCAN can give a metal moments that are too large, or that the real one lacks, and can choose the wrong order."], "caution": "The crystal's structure or ground state is in some doubt; see the notes after the results.", "structure": {"cell": {"a": 10.686}, "sites": [["Tl", "4a", 0, 0, 0], ["Cu", "4c", 0.25, 0.25, 0.25], ["Cr", "16e", 0.6203, 0.6203, 0.6203], ["Se", "16e", 0.3833, 0.3833, 0.3833], ["Se", "16e", 0.8583, 0.8583, 0.8583]], "relaxed_in": "r²SCAN", "starting_structure": "a calculated one, made by putting other elements into a structure from the Materials Project or the Crystallography Open Database and relaxing it with the learned potential PET-OMat"}, "values": {"band_gap_eV": 0.0}, "ground_state": {"method": "r²SCAN", "program": "dft", "energy_above_hull_meV_per_atom": 17, "band_gap_eV": 0.0, "band_gap_with_spin_orbit_eV": 0.0, "magnetic_order": "ferromagnetic"}, "notes_on_the_results": {"notes": ["The valence and conduction bands overlap, by at least 0.19 eV.", "It isn't counted as a half-metal in HSE06: the majority spin has a gap of 0.42 eV, but the Fermi level lies at or beyond its lower edge.", "The remaining notes are on the crystal's structure and ground state.", "The ground state's bands, in r²SCAN, touch or overlap only slightly, and that functional can close a real gap.", "Spin–orbit coupling takes the ground state's density of states at the Fermi level from 0.07 to 0.01 per eV per atom."]}, "run_times": {"this_property": ["HSE06 single point with band energies (14 atoms, 4×4×4 k-mesh, bands at 1 k-point, spin-polarised): 92 s on 16 vCPUs (Intel Xeon).", "HSE06 single point with band energies (14 atoms, 4×4×4 k-mesh, bands at 1 k-point, spin-polarised): 88 s on 32 vCPUs (Intel Xeon).", "PBEsol+U single point, 6 runs (14 atoms, 2×2×2 k-mesh, spin-polarised): 6 to 20 s each on 4 vCPUs (Intel Xeon), summing to 62 s.", "PBEsol+U search for the lowest filling of the orbitals (14 atoms, 2×2×2 k-mesh, spin-polarised, light settings): 9 s on 4 vCPUs (Intel Xeon).", "Together these used 76 vCPU-minutes."]}}